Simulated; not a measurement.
{"formula": "Sr2(SO3)(SO4)", "space_group": "Cm", "property": "band gap under pressure", "method": {"name": "r²SCAN, from cells of slightly less and more volume with the shape and atoms relaxed, at 0 K", "program": "dft", "known_error": "In our tests of r²SCAN on nine mostly stiff crystals without moments, the gap's dE/d ln V was on average 1.0 eV from the measured one and its dE/dP 7 meV per GPa, though a soft crystal's error per GPa can be many times that."}, "notes": ["The remaining notes are on the crystal's structure and ground state.", "The gap in r²SCAN is typically 20 to 30% too narrow, by our tests."], "structure": {"cell": {"a": 8.354, "b": 8.654, "c": 4.893, "beta": 111.24}, "sites": [["Sr", "4b", 0, 0.2286, 0], ["S", "2a", 0.2499, 0, 0.6167], ["S", "2a", 0.7433, 0, 0.3843], ["O", "2a", 0.1758, 0, 0.2929], ["O", "2a", 0.4406, 0, 0.7246], ["O", "2a", 0.8534, 0, 0.7093], ["O", "4b", 0.1959, 0.1425, 0.728], ["O", "4b", 0.3, 0.3567, 0.2588]], "relaxed_in": "r²SCAN", "starting_structure": "a calculated one from the Alexandria database"}, "values": {"gap_slope_with_pressure_meV_per_GPa": 52.4, "gap_slope_with_log_volume_eV": -1.88, "least_direct_gap_slope_with_log_volume_eV": -2.21, "hydrostatic_bulk_modulus_GPa": 35.9}, "ground_state": {"method": "r²SCAN", "program": "dft", "energy_above_hull_meV_per_atom": 89, "band_gap_eV": 5.65, "magnetic_order": "none"}, "notes_on_the_results": {"notes": ["With 2% less and more volume (steps of 0.02 in ln V), and the shape and atoms relaxed, the pressure changes by +0.74 and −0.69 GPa, which is a bulk modulus of 35.9 GPa. Each 1% of volume changes a by 0.45%, b by 0.24% and c by 0.42%, and the angles too.", "The r²SCAN gap changes by +36 meV when squeezed and by −39 meV when stretched, so dE/d ln V is −1.88 eV and dE/dP is 52.4 meV per GPa.", "The least direct gap changes by +43 meV when squeezed and by −46 meV when stretched, so its dE/d ln V is −2.21 eV and its dE/dP is 61.5 meV per GPa."]}, "run_times": {"this_property": ["r²SCAN relaxation in a fixed cell, 7 runs (11 atoms, 288 k-points): from 12 s (2 steps) to 33 s (7 steps) on 16 vCPUs (AMD EPYC), summing to 2.5 min.", "r²SCAN single point with band energies, 3 runs (11 atoms, 60 k-points, bands at 69 k-points): 19 to 20 s each on 4 vCPUs (AMD EPYC), summing to 59 s.", "Together these used 44 vCPU-minutes."]}}